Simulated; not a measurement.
{"formula": "Ba2(C2O4)2·7H2O", "space_group": "C2/c", "property": "band gap under pressure", "method": {"name": "r²SCAN+rVV10, from cells of slightly less and more volume with the shape and atoms relaxed, at 0 K", "program": "dft", "known_error": "In our tests of r²SCAN on nine mostly stiff crystals without moments, the gap's dE/d ln V was on average 1.0 eV from the measured one and its dE/dP 7 meV per GPa, though a soft crystal's error per GPa can be many times that."}, "notes": ["Its molecules, chains or layers are only weakly bound to one another, so the modulus, and any slope per GPa, is rough.", "The remaining notes are on the crystal's structure and ground state.", "The gap in r²SCAN+rVV10 is typically 20 to 30% too narrow, by our tests."], "caution": "Some of these results are doubtful; see the notes after them.", "structure": {"cell": {"a": 13.329, "b": 7.482, "c": 14.893, "beta": 113.34}, "sites": [["Ba", "8f", 0.179, 0.0591, 0.2798], ["H", "8f", 0.0185, 0.3833, 0.3058], ["H", "8f", 0.024, 0.0943, 0.415], ["H", "8f", 0.0273, 0.1101, 0.9066], ["H", "8f", 0.0625, 0.3441, 0.6858], ["H", "8f", 0.121, 0.3625, 0.7981], ["H", "8f", 0.1409, 0.1746, 0.5802], ["H", "8f", 0.2387, 0.0769, 0.5715], ["C", "8f", 0.0877, 0.3219, 0.0471], ["C", "8f", 0.1299, 0.4256, 0.9783], ["O", "4e", 0, 0.3029, 0.25], ["O", "8f", -0.0024, 0.2416, 0.0066], ["O", "8f", 0.0282, -0.0019, 0.3709], ["O", "8f", 0.0713, 0.4198, 0.8878], ["O", "8f", 0.1303, 0.3121, 0.7411], ["O", "8f", 0.1467, 0.3227, 0.1363], ["O", "8f", 0.2113, 0.1219, 0.62], ["O", "8f", 0.2197, 0.5036, 0.0171]], "relaxed_in": "r²SCAN+rVV10", "starting_structure": "a calculated one from the Materials Project"}, "values": {"gap_slope_with_pressure_meV_per_GPa": 3.2, "gap_slope_with_log_volume_eV": -0.12, "least_direct_gap_slope_with_log_volume_eV": -0.33, "hydrostatic_bulk_modulus_GPa": 37.9}, "ground_state": {"method": "r²SCAN+rVV10", "program": "dft", "energy_above_hull_meV_per_atom": 24, "band_gap_eV": 4.11, "magnetic_order": "none"}, "notes_on_the_results": {"notes": ["With 2% less and more volume (steps of 0.02 in ln V), and the shape and atoms relaxed, the pressure changes by +0.79 and −0.72 GPa, which is a bulk modulus of 37.9 GPa. Each 1% of volume changes a by 0.20%, b by 0.75% and c by 0.02%, and the angles too.", "The r²SCAN+rVV10 gap changes by +2 meV when squeezed and by −3 meV when stretched, so dE/d ln V is −0.12 eV and dE/dP is 3.2 meV per GPa.", "The least direct gap changes by +8 meV when squeezed and by −5 meV when stretched, so its dE/d ln V is −0.33 eV and its dE/dP is 8.7 meV per GPa.", "A slope of under 1 eV in the volume is within the method's error, so even its sign is unsure."]}, "run_times": {"this_property": ["r²SCAN+rVV10 relaxation in a fixed cell, 7 runs (70 atoms, 64 k-points): from 25 s (4 steps) to 79 s (6 steps) on 16 vCPUs, summing to 5.9 min.", "r²SCAN+rVV10 single point with band energies, 3 runs (70 atoms, 15 k-points): from 9 s (bands at 29 k-points) to 10 s (bands at 30 k-points) on 16 vCPUs (AMD EPYC), summing to 29 s.", "Together these used 1.7 vCPU-hours."]}}